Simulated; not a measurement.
{"formula": "CaY2ZrO6", "space_group": "R3", "property": "point defect", "of": {"defect": "Al on Zr's site"}, "method": {"name": "HSE06 supercell at one k-point, with the atoms held where r²SCAN left them after a search in PBEsol, and corrected for its size", "program": "VASP 6.6.1, with our DFT code for the band gap and the permittivities, and pydefect 0.10.1 for the correction", "known_error": "Only two deep acceptors' levels were checked, which were 0.06 and 0.13 eV deeper than measured; it binds localised holes less deeply than our study in r²SCAN, by up to 2 eV in the widest gaps."}, "notes": ["Charges from +3 to −1 were calculated, in a supercell of 60 atoms whose images lie 10.0 Å apart. There, at one mean-value k-point, away from Γ, VASP relaxed 18 defect structures with PBEsol, and then, with r²SCAN, the best at each charge that the defect held. A relaxation stops, often at its first step in the second functional, once it is predicted to gain under 4 meV more in the first or 8 meV in the second, and that gain is counted. One that runs out of steps may have up to 50 meV left. The size correction (after Kumagai and Oba) uses a static permittivity of 14.8 to 15.3 by axis.", "Each charge's spin was chosen at a k-point that splits degenerate levels, and in PBEsol unless another came close there, so a higher one may be the true one. Only the nearest neighbours are listed, so longer bonds may be left out.", "The remaining notes are on the crystal's structure and ground state.", "The gap in r²SCAN is typically 20 to 30% too narrow, by our tests."], "caution": "Some of these results are doubtful; see the notes after them.", "values": {"host_band_gap_eV": 6.23, "stable_charges": null, "transition_levels": [{"charges": "+1/0", "above_valence_band_eV": null, "below_conduction_band_eV": null}, {"charges": "0/-1", "above_valence_band_eV": 1.23, "below_conduction_band_eV": 5.0}]}, "structure": {"cell": {"a": 5.707, "c": 14.949}, "sites": [["Ca", "3a", 0, 0, 0], ["Y", "3a", 0, 0, 0.2188], ["Y", "3a", 0, 0, 0.7207], ["Zr", "3a", 0, 0, 0.5086], ["O", "9b", 0.01, 0.3697, 0.7807], ["O", "9b", 0.0586, 0.6748, 0.2741]], "relaxed_in": "r²SCAN", "starting_structure": "a calculated one from the Alexandria database"}, "ground_state": {"method": "r²SCAN", "program": "our DFT code", "energy_above_hull_meV_per_atom": 43, "magnetic_order": "none"}, "notes_on_the_results": {"notes": ["VASP then ran HSE06 on five of the defect's structures and on the perfect cell, with the atoms held. Those are the states that were stable in r²SCAN or might become so, and the hybrid hasn't tested any other charge. The valence-band top is the perfect cell's highest level, moved by r²SCAN's step from its k-point to the true top, and the gap of 6.2 eV is HSE06's by our DFT code.", "The study in r²SCAN has these doubts. At a charge of +2 the last hole lies on the host, is repelled by the defect, and is bound by less than the valence-band top moves from r²SCAN to HSE06, so that charge isn't counted. At a charge of +1, but for the move of the valence-band top to HSE06's, holes are bound hardly more deeply than in the perfect crystal, if at all, and may lie on the host. So that charge isn't counted. By this method a hole also traps itself in the perfect crystal, by 0.76 eV, so no more than the rest of its depth binds it to the defect. Whether a charge more positive than 0 is stable isn't known, since that turns on an energy that this method can't give. The hybrid ran only on its structures, so a level beside a charge of +1 isn't settled here either.", "A charge of +2 isn't counted, since in r²SCAN the last carrier at +2 lies on the host, and is repelled by the defect.", "As the Fermi level rises through the gap, the defect's charge seems to go from +2 to +1, then 0, then −1. (+2/+1) isn't settled, and came out 0.54 eV above the valence-band top and 5.69 eV below the conduction-band bottom. (+1/0) isn't settled, and came out 0.91 eV above the valence-band top and 5.32 eV below the conduction-band bottom. (0/−1) lies 1.23 eV above the valence-band top and 5.00 eV below the conduction-band bottom.", "Counting from the valence-band top, the study from r²SCAN's energies, in the same gap, has (+2/+1) at 0.68 eV; (+1/0) unsettled at 0.78 eV; (0/−1) at 1.58 eV. That study's energy at a charge of 0 isn't plain r²SCAN's, whose self-interaction tends to spread a carrier. The trapped hole's energy is taken from its orbital, as calculated in the same structure without that carrier. Not all of that study's levels are settled.", "At a charge of −1, it has 6 O at 1.97 to 2.09 Å, where Zr had 6 O at 2.08 to 2.17 Å. At a charge of 0, with one unpaired electron and 92% of the atoms' spin on two O, it has 6 O at 1.90 to 2.19 Å, where Zr had 6 O at 2.08 to 2.17 Å. At a charge of +1, with two unpaired electrons and 91% of the atoms' spin on four O, it has 6 O at 1.89 to 2.04 Å, where Zr had 6 O at 2.08 to 2.17 Å. At a charge of +2, with three unpaired electrons and 92% of the atoms' spin on six O, it has 6 O at 1.88 to 1.93 Å, where Zr had 6 O at 2.08 to 2.17 Å.", "With self-interaction taken out, the study in r²SCAN traps a hole 1.58 eV from the valence-band top, at a charge of 0. Methods can differ by half an eV or more on such a carrier, even on one structure.", "In r²SCAN another spin lay about as low at a charge of +2. The hybrid wasn't run with that spin, so such a charge may be more stable than it seems here.", "HSE06 often makes so wide a gap too narrow, by a few tenths of an eV or, in the widest, by over 2 eV, so levels may lie further from one edge or both than is given, and one just inside the true gap may be missed."]}, "run_times": {"this_property": ["Our DFT code, r²SCAN single point (10 atoms, 4×4×4 k-mesh): 6 s on 4 vCPUs (AMD EPYC).", "Our DFT code, HSE06 single point with band energies (10 atoms, 50 k-points, bands at 6 k-points): 74 s on 16 vCPUs (AMD EPYC).", "Our DFT code, r²SCAN single point with band energies (10 atoms, 5×5×5 k-mesh, bands at 4 k-points): 5 s on 4 vCPUs (AMD EPYC).", "Our DFT code, r²SCAN DFPT Γ-point phonons, permittivity and Born charges with their ground state (10 atoms, 4×4×4 k-mesh, further k-points of its own for the field's response): 19 s on 16 vCPUs (AMD EPYC).", "pydefect, finite-size charge corrections, 32 runs: 2 to 3 s each on 4 vCPUs, summing to 69 s.", "Its runs, timed or not, include those on the perfect crystal, and the semilocal search for the defect's structures."]}}